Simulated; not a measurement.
{"material": "amorphous Al₅₄Si₂₈Ti₁₈ oxide", "family": "silicate glasses and oxynitrides", "design": {"base": "Al", "second": "Si", "second_percent": 28, "third": "Ti", "third_percent": 18, "fourth": null, "fourth_percent": 0, "nitrogen": 0}, "nominal_atomic_percent": {"Al": 19.78, "O": 63.37, "Si": 10.26, "Ti": 6.59}, "method": "One cell of this glass, which learned potentials quenched from the melt and DFT then relaxed. One cell's values scatter about the glass's. Springs kept the hot anions from pairing. So fast a quench leaves more disorder than a real glass has, and the composition may really crystallise or unmix. VASP then calculated the cells in r²SCAN+rVV10 at one k-point, without spin. A cell counts as relaxed if no force is over 0.15 eV/Å. A learned potential proposes how the ions follow a strain or a field, and directions in which it slides are pinned. That can leave one cell's modulus a fifth too high. The moduli are Voigt's averages, an upper bound. Neighbours are counted within 1.32 times the cation's usual distance to its three nearest anions, and their means are over the cations. The mean bond length averages each kind of bond's median. The formation energy is from the elements' crystals and molecules, whose runs had their own cutoff and k-meshes, with no correction. The electrons' responses are plain r²SCAN's. The spectrum is of independent electrons on a finer mesh, with the empty bands raised by HSE06's shift. Tauc's line is fitted where α is 30,000 to 200,000 per cm, and no gap is given where it ends well below the cells' lowest transitions. The index is at 633 nm, from ε∞ in a finite field, with that spectrum's dispersion.", "check_against_measurements": {"summary": "Against measurements on dense films and bulk glasses of oxides and oxynitrides, this method's mean error, and its root-mean-square error in a change, were: density 1% low and 5% (45 cases); Young's modulus 18% low and 21% (29 cases); index 1% high and 3% (34 cases); dielectric constant κ 3% low and 37% (76 cases); Tauc gap 13% low and 23% (31 cases, and 1 with no value). Over amorphous materials of all sorts, they were 1% high and 2% for 50 bond lengths, and 1% high and 13% for 53 coordination numbers. No formation energy or thermal conductivity was compared.", "properties": {"density": {"bar": "met", "least_change_taken_as_resolved": "12%"}, "Young's modulus": {"bar": "missed, with an error in a change of 21% (23% among films), against a bar of 11% and 64% for predicting no change", "least_change_taken_as_resolved": "26%"}, "refractive index": {"bar": "missed, with an error in a change of 4.1% among films, against a bar of 3.5% and 19% for predicting no change", "least_change_taken_as_resolved": "7%"}, "dielectric constant κ": {"bar": "missed, with an error in a change of 37% (45% among films), against a bar of 15% and 90% for predicting no change", "least_change_taken_as_resolved": "57%"}, "Tauc gap": {"bar": "missed, with an error in a change of 23%, against a bar of 9% and 39% for predicting no change", "least_change_taken_as_resolved": "26%"}, "mean bond length": {"bar": "missed, with an error in a change of 2.7% among films, against a bar of 2% and 22% for predicting no change", "least_change_taken_as_resolved": "4%"}, "mean coordination number": {"bar": "missed, with an error in a change of 13% (15% among films), against a bar of 10% and 69% for predicting no change", "least_change_taken_as_resolved": "17%"}}}, "atoms_in_the_cell": {"Al": 20, "O": 64, "Si": 11, "Ti": 6}, "density_g_per_cm3": 3.015, "youngs_modulus_gpa": 113.069, "mean_coordination": 4.432, "mean_bond_length_angstrom": 1.778, "formation_energy_ev_per_atom": -3.133, "bulk_modulus_gpa": 87.025, "shear_modulus_gpa": 44.049, "failures": [], "structure_from_the_learned_potential": {"cubic_cell_side_angstrom": 10.59, "positions_angstrom": {"Al": [[8.479, 10.448, 6.504], [8.784, 1.76, 10.278], [9.506, 6.245, 3.628], [7.954, 2.516, 6.996], [5.434, 0.931, 5.856], [3.95, 3.723, 4.939], [4.373, 0.412, 8.869], [7.904, 6.888, 5.925], [0.363, 7.5, 9.192], [2.333, 4.409, 7.594], [1.996, 10.113, 3.302], [7.555, 6.35, 0.772], [2.637, 10.422, 6.838], [5.887, 8.741, 4.482], [4.229, 7.77, 2.647], [0.945, 3.573, 3.983], [0.024, 5.727, 0.924], [1.986, 5.539, 2.634], [2.233, 8.239, 0.902], [7.112, 9.536, 1.571]], "O": [[8.586, 1.423, 3.696], [9.662, 6.555, 5.663], [0.274, 3.127, 5.461], [5.398, 2.723, 2.386], [6.329, 0.487, 2.123], [1.311, 0.801, 6.395], [7.23, 3.564, 5.775], [9.054, 6.077, 1.749], [0.462, 7.812, 7.505], [4.711, 2.125, 4.788], [10.066, 0.54, 9.605], [8.51, 9.627, 8.032], [4.297, 7.79, 4.632], [7.884, 5.826, 9.773], [7.222, 2.637, 0.39], [3.266, 5.949, 7.571], [9.813, 3.246, 10.122], [7.055, 0.97, 6.411], [4.312, 0.469, 7.085], [5.361, 4.662, 4.227], [9.401, 1.477, 6.778], [3.688, 6.076, 2.564], [8.374, 9.348, 2.703], [10.23, 7.827, 3.555], [3.219, 8.617, 6.985], [3.254, 3.552, 6.467], [0.586, 2.28, 2.926], [0.792, 5.249, 7.15], [5.012, 1.858, 9.523], [7.615, 3.719, 3.118], [7.92, 10.342, 0.025], [2.063, 4.318, 9.349], [1.777, 7.009, 5.354], [1.273, 6.846, 1.503], [0.784, 2.804, 7.959], [7.113, 8.382, 5.596], [3.121, 0.755, 2.791], [9.854, 8.512, 10.041], [7.653, 1.932, 8.746], [2.403, 9.665, 5.022], [5.069, 7.081, 9.206], [1.293, 4.426, 1.254], [5.113, 9.639, 9.611], [2.015, 2.08, 0.176], [8.702, 4.148, 7.857], [1.599, 9.909, 0.664], [0.36, 5.194, 3.493], [2.646, 4.087, 3.741], [7.775, 5.88, 4.372], [5.858, 8.468, 2.754], [10.537, 5.877, 9.757], [2.646, 8.621, 2.675], [9.377, 9.721, 5.233], [0.16, 10.398, 3.137], [3.797, 4.042, 0.748], [9.187, 1.528, 1.421], [5.334, 10.388, 4.531], [2.076, 7.728, 9.696], [6.785, 8.036, 0.463], [4.103, 8.06, 0.819], [2.573, 0.098, 8.744], [6.227, 4.071, 8.795], [6.179, 5.507, 1.467], [7.114, 6.124, 7.232]], "Si": [[9.95, 1.303, 2.843], [7.429, 5.13, 8.423], [6.989, 4.408, 4.448], [0.346, 2.025, 6.598], [9.574, 9.249, 3.731], [2.918, 8.157, 5.406], [6.388, 2.643, 9.555], [0.515, 6.659, 6.394], [2.328, 3.676, 0.206], [9.005, 9.773, 9.539], [5.318, 8.221, 10.316]], "Ti": [[1.353, 0.577, 10.062], [10.383, 4.192, 8.793], [4.874, 4.586, 2.125], [4.794, 1.122, 3.137], [7.415, 2.116, 2.278], [3.441, 7.368, 8.439]]}}, "structure_relaxed_by_dft": {"cubic_cell_side_angstrom": 10.596, "positions_angstrom": {"Al": [[8.496, 10.469, 6.508], [8.779, 1.742, 10.282], [9.514, 6.248, 3.635], [7.961, 2.527, 7.004], [5.441, 0.927, 5.863], [3.954, 3.719, 4.943], [4.372, 0.415, 8.881], [7.914, 6.895, 5.921], [0.366, 7.501, 9.204], [2.296, 4.367, 7.599], [1.995, 10.117, 3.306], [7.558, 6.36, 0.786], [2.641, 10.414, 6.854], [5.892, 8.748, 4.472], [4.234, 7.773, 2.643], [0.954, 3.574, 3.969], [0.023, 5.731, 0.936], [1.995, 5.551, 2.635], [2.235, 8.241, 0.899], [7.112, 9.546, 1.567]], "O": [[8.592, 1.43, 3.681], [9.668, 6.569, 5.66], [0.287, 3.112, 5.445], [5.398, 2.725, 2.401], [6.33, 0.494, 2.114], [1.314, 0.792, 6.42], [7.238, 3.573, 5.782], [9.058, 6.078, 1.758], [0.468, 7.817, 7.515], [4.718, 2.122, 4.796], [10.074, 0.53, 9.604], [8.517, 9.63, 8.026], [4.302, 7.801, 4.628], [7.888, 5.825, 9.796], [7.222, 2.633, 0.394], [3.242, 5.92, 7.582], [9.817, 3.228, 10.119], [7.069, 0.976, 6.41], [4.321, 0.453, 7.094], [5.358, 4.666, 4.238], [9.414, 1.49, 6.801], [3.693, 6.08, 2.577], [8.379, 9.369, 2.697], [10.23, 7.833, 3.551], [3.215, 8.607, 6.988], [3.249, 3.543, 6.469], [0.594, 2.282, 2.913], [0.776, 5.253, 7.156], [5.006, 1.87, 9.525], [7.614, 3.726, 3.115], [7.925, 10.352, 0.019], [2.054, 4.329, 9.364], [1.778, 7.005, 5.353], [1.278, 6.849, 1.502], [0.816, 2.842, 7.941], [7.126, 8.384, 5.574], [3.114, 0.763, 2.802], [9.847, 8.503, 10.049], [7.652, 1.944, 8.751], [2.397, 9.667, 5.023], [5.069, 7.103, 9.189], [1.293, 4.43, 1.26], [5.119, 9.67, 9.657], [2.022, 2.079, 0.173], [8.707, 4.152, 7.87], [1.594, 9.91, 0.655], [0.366, 5.199, 3.497], [2.659, 4.083, 3.735], [7.781, 5.881, 4.375], [5.858, 8.487, 2.742], [10.538, 5.88, 9.774], [2.654, 8.633, 2.67], [9.39, 9.749, 5.23], [0.162, 10.404, 3.131], [3.8, 4.047, 0.756], [9.192, 1.522, 1.413], [5.341, 10.396, 4.534], [2.074, 7.729, 9.704], [6.789, 8.039, 0.46], [4.103, 8.046, 0.815], [2.576, 0.084, 8.754], [6.229, 4.082, 8.797], [6.182, 5.525, 1.487], [7.143, 6.148, 7.247]], "Si": [[9.964, 1.301, 2.829], [7.436, 5.141, 8.436], [6.991, 4.411, 4.448], [0.355, 2.028, 6.6], [9.576, 9.258, 3.729], [2.919, 8.157, 5.406], [6.386, 2.652, 9.564], [0.516, 6.666, 6.397], [2.327, 3.679, 0.212], [9.008, 9.771, 9.538], [5.318, 8.229, 10.318]], "Ti": [[1.352, 0.575, 10.065], [10.385, 4.203, 8.813], [4.879, 4.584, 2.138], [4.793, 1.116, 3.144], [7.414, 2.115, 2.282], [3.428, 7.347, 8.438]]}}, "run_times": ["melt and quench on the learned potential PET-MAD-S 1.6 (with VASP's single points, to correct its pressure), 6 runs (101 atoms): 6,722 to 8,870 s each on 4 vCPUs (AMD EPYC).", "r²SCAN+rVV10 relaxation in VASP, 6 runs (101 atoms): 322 to 899 s each on 16 vCPUs (AMD EPYC, Intel Xeon).", "r²SCAN response to a field in VASP, 4 runs (101 atoms): 637 to 1,458 s each on 16 vCPUs (AMD EPYC, Intel Xeon).", "r²SCAN+rVV10 force constants in VASP, 4 runs (101 atoms): 481 to 877 s each on 16 vCPUs (AMD EPYC, Intel Xeon).", "r²SCAN+rVV10 elastic constants in VASP, 5 runs (101 atoms): 694 to 1,197 s each on 16 vCPUs (AMD EPYC, Intel Xeon).", "HSE06 levels in VASP, 4 runs (101 atoms): 113 to 153 s each on 16 vCPUs (AMD EPYC, Intel Xeon).", "r²SCAN optical spectrum in VASP, 4 runs (101 atoms): 529 to 898 s each on 16 vCPUs (AMD EPYC).", "r²SCAN+rVV10 elastic constants in VASP, with no result: 1,127 s on 16 vCPUs (AMD EPYC)."]}